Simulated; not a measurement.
{"formula": "Pd5Cu4Au4", "space_group": "I4/m", "property": "Mössbauer parameters", "of": {"nucleus": "197Au"}, "method": {"name": "r²SCAN", "program": "dft", "known_error": "Those of linear gold(I) were 11 to 38% too small, and those of square-planar gold(III) up to 1.9 mm/s off, most of all where the measured one is near zero."}, "notes": ["Spin–orbit coupling is left out, which can move the gradients at and beside Au. In our tests it moved some heavy elements' by next to nothing, and Bi's in Bi₂Se₃ by over half."], "values": {"sites": {"Au": {"isomer_shift_mm_per_s": null, "quadrupole_splitting_mm_per_s": 0.63, "Vzz_1e21_V_per_m2": 5.67, "asymmetry": 0.55, "Vzz_axis": "at right angles to c"}}}, "structure": {"cell": {"a": 9.779, "c": 4.005}, "sites": [["Pd", "2a", 0, 0, 0], ["Pd", "8h", 0.3122, 0.4403, 0], ["Cu", "8h", 0.1401, 0.2275, 0], ["Au", "8h", 0.0938, 0.6203, 0]], "relaxed_in": "r²SCAN", "starting_structure": "a calculated one from the Alexandria database"}, "ground_state": {"method": "r²SCAN", "program": "dft", "energy_above_hull_meV_per_atom": 38, "magnetic_order": "none"}, "notes_on_the_results": {"notes": ["The parameters are for atoms at rest. Velocities are for the γ ray of 77.3 keV. The splitting has the sign of eQVzz, for the ground level's tabulated quadrupole moment Q of +547 mb (Stone, IAEA, INDC(NDS)-0833, 2021).", "At Au the isomer shift comes out as +0.85 mm/s.", "By Löwdin's projections in the DFT code, Au's d orbitals hold 9.76 electrons, and dxy + dx²−y² − (dxz + dyz)/2 − dz² is −0.01, with z along the axis of Vzz. These counts move charge from anions to cations, so they compare only between sites with like neighbours, and to about 0.03 electron. A positive imbalance makes Vzz more positive, but uneven p orbitals, which aren't counted, often outweigh it.", "The isomer shift is against a source in Pt, from the density at the nucleus by a straight line that is fitted to the measured shifts of 12 sites. It misses those by nearly a fifth of their range, so the shift isn't given as a value."]}, "run_times": {"this_property": ["r²SCAN single point with electric field gradients (13 atoms, 1,029 k-points): 2.3 min on 4 vCPUs (Intel Xeon).", "r²SCAN single point with electric field gradients on a coarser k-mesh as a check (13 atoms, 648 k-points): 94 s on 4 vCPUs (Intel Xeon).", "r²SCAN single point (13 atoms, 648 k-points): 37 s on 16 vCPUs (Intel Xeon).", "Together these used 25 vCPU-minutes."]}}